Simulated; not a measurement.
{"formula": "Ba8Cu8O19", "space_group": "P1", "property": "orbital make-up of the electronic states", "method": {"name": "r²SCAN, with Löwdin's projections of the states", "program": "our DFT code", "known_error": "In our tests on 61 crystals, our DFT code and VASP agreed within 0.05 eV on a centre and 1 point on a share nine times in ten, but another choice of orbitals often changes a share by 10 to 60% of itself, and typically moves a centre by 0.1 eV, or by 0.3 for an early metal's d and 0.7 for a metal's p."}, "notes": ["Our DFT code projects the states on free atoms' orbitals, made orthogonal by Löwdin's method, and our own script averages over energy, so counts and shares are approximate.", "A shell's centre is the mean energy of the middle 80% of its filled states, over all its element's atoms, and its marks are the means around their 10% and 90% points. Its count includes its share of the bonds, so a formally empty shell has one too.", "What a shell has below the lowest energy that is counted, as in the 2s bands of N, O and F, is left out, so its count can be short.", "Energies are from the Fermi level, and states are counted down to −12 eV, or −17 for Ba 5p. A shell may have gaps between its marks, so its centre is a mean and needn't be a level. Weight in a distant band can pull a mark far out, and the centre too.", "Densities of states are of both spins, and are converged to about 5%, except beside narrow peaks and in dips. Those at the Fermi level are averaged over about 0.1 eV, so beside a steep edge they take in its tail.", "The rest of the states lies in shells that aren't named, such as most elements' outer s, or in no orbital, as between the atoms. Most metals' empty p shells aren't projected on, so their neighbours' counts and shares take in part of that weight.", "The empty d shell of Ba is projected on for the shares, and not for the counts.", "The d shell of Ba is wide enough to take in part of the neighbours' states, so its weight at the Fermi level can be too high.", "These states are calculated without spin–orbit coupling, which would split Ba 5p.", "The remaining notes are on the crystal's structure and ground state.", "Without a U, r²SCAN can turn an insulating oxide or halide with moments into a metal.", "r²SCAN can give a metal moments that are too large, or that the real one lacks, and can choose the wrong order."], "caution": "The crystal's structure or ground state is in some doubt; see the notes after the results.", "structure": {"cell": {"a": 5.677, "b": 9.278, "c": 9.787, "alpha": 91.56, "beta": 90.57, "gamma": 89.69}, "sites": [["Ba", "1a", 0, 0, 0], ["Ba", "1a", 0.0041, 0.7543, 0.6543], ["Ba", "1a", 0.0168, 0.2515, 0.3243], ["Ba", "1a", 0.5024, 0.5012, 0.4992], ["Ba", "1a", 0.5058, 0.7376, 0.1639], ["Ba", "1a", 0.5005, 0.0076, 0.4918], ["Ba", "1a", 0.518, 0.2732, 0.8169], ["Ba", "1a", 1.0043, 0.5013, 0.997], ["Cu", "1a", 0.0056, 0.8852, 0.314], ["Cu", "1a", 0.0203, 0.3952, 0.6521], ["Cu", "1a", 0.0195, 0.1229, 0.6593], ["Cu", "1a", 0.5045, 0.6278, 0.8188], ["Cu", "1a", 0.5234, 0.3821, 0.15], ["Cu", "1a", 0.5118, 0.9048, 0.7955], ["Cu", "1a", 0.5255, 0.1129, 0.1534], ["Cu", "1a", 1.0075, 0.6111, 0.3153], ["O", "1a", 0.2052, 0.753, 0.3941], ["O", "1a", 0.2516, 0.5087, 0.7465], ["O", "1a", 0.2473, 0.2521, 0.5838], ["O", "1a", 0.2488, 0.0206, 0.7641], ["O", "1a", 0.2886, 0.4785, 0.2384], ["O", "1a", 0.2926, 0.0097, 0.225], ["O", "1a", 0.3094, 0.2398, 0.0816], ["O", "1a", 0.4986, 0.5267, 0.9765], ["O", "1a", 0.4949, 0.7504, 0.66], ["O", "1a", 0.6863, 0.7828, 0.9046], ["O", "1a", 0.7539, 0.4949, 0.2463], ["O", "1a", 0.7491, 0.2403, 0.0793], ["O", "1a", 0.75, -0.0015, 0.2412], ["O", "1a", 0.7883, 0.4974, 0.7399], ["O", "1a", 0.7813, 0.0273, 0.7454], ["O", "1a", 0.8011, 0.2533, 0.5877], ["O", "1a", 0.9988, 0.5196, 0.4762], ["O", "1a", 0.9975, 0.7456, 0.1656], ["O", "1a", 0.997, 0.9868, 0.4741]], "relaxed_in": "r²SCAN", "starting_structure": "a calculated one from the Materials Project"}, "values": {"filled_shells": {"Ba 5p": {"electrons_per_atom": 5.9, "centre_eV": -11.6, "lower_mark_eV": -12.1, "upper_mark_eV": -10.4}, "Cu 3d": {"electrons_per_atom": 9.1, "centre_eV": -3.5, "lower_mark_eV": -5.5, "upper_mark_eV": -1.3}, "O 2p": {"electrons_per_atom": 5.2, "centre_eV": -2.93, "lower_mark_eV": -5.6, "upper_mark_eV": -1.0}}, "states_at_the_fermi_level_per_eV_per_atom": 0.16, "mean_states_per_eV_per_atom_in_ranges_from_the_fermi_level": {"−1.5 to 0 eV": 0.77, "−0.3 to 0 eV": 0.091, "0 to 0.3 eV": 0.31, "0 to 1.5 eV": 0.27}, "shares_at_the_fermi_level_percent": {"O 2p": 52, "Cu 3d": 38, "Ba 5d": 3, "the rest": 7}, "states_at_the_fermi_level_per_eV_per_atom_of_its_element": {"Ba 5d": 0.019, "Cu 3d": 0.27, "O 2p": 0.15}}, "ground_state": {"method": "r²SCAN", "program": "our DFT code", "energy_above_hull_meV_per_atom": 39, "magnetic_order": "ferromagnetic", "kind_of_order_is_decided_in_this_method": false}, "notes_on_the_results": {"notes": ["Within 1.5 eV of the Fermi level the density of states, per eV and atom and averaged over about 0.1 eV, is highest (1.66) at −1.35 eV. It stays above half of that from −1.98 to −0.83 eV, which reaches beyond those 1.5 eV. Within 1.5 eV of the Fermi level it is lowest (0.010) at −0.40 eV.", "The remaining notes are on the crystal's structure and ground state.", "The magnetic order is undecided, since the lowest states are too close to rank with confidence."]}, "run_times": {"this_property": ["Our DFT code, r²SCAN single point with density of states, 2 runs (35 atoms, 96 k-points, 588-point k-mesh for the density of states, spin-polarised): 25 to 27 min each on 16 vCPUs (AMD EPYC).", "Of these, the runs added for the analysis of the shells (methods run: r²SCAN) used 7.1 vCPU-hours.", "Of these, the runs added for the analysis of the Fermi level (methods run: r²SCAN) used 6.6 vCPU-hours.", "A calculation may also rest on runs that weren't added for it."]}}